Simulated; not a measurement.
{"material": "amorphous Sb₂₇Ge₁₇Se₅₆", "family": "infrared chalcogenide glasses", "design": {"base": "Se", "second": "Ge", "second_percent": 17, "third": "Sb", "third_percent": 27, "fourth": null, "fourth_percent": 0}, "nominal_atomic_percent": {"Ge": 17.0, "Sb": 27.0, "Se": 56.0}, "method": "One cell of this glass, which learned potentials quenched from the melt and DFT then relaxed. One cell's values scatter about the glass's. The melts were cooled under a load, which was chosen to bring six trial glasses near their measured densities. So fast a quench leaves more disorder than a real glass has, and the composition may really crystallise or unmix. VASP then calculated the cells in r²SCAN+rVV10 at one k-point, without spin. A cell counts as relaxed if no force is over 0.15 eV/Å. A learned potential proposes how the ions follow a strain or a field, and directions in which it slides are pinned. That can leave one cell's modulus a fifth too high. The moduli are Voigt's averages, an upper bound. Neighbours are counted within 0.4 Å of the sum of their covalent radii but not across four-membered rings, and their means are over the atoms. The mean bond length averages each kind of bond's median. The formation energy is from the elements' crystals and molecules, whose runs had their own cutoff and k-meshes, with no correction. The electrons' responses are plain r²SCAN's. The spectrum is of independent electrons on a finer mesh, with the empty bands raised by HSE06's shift. Tauc's line is fitted where α is 100,000 to 400,000 per cm. The index is at 1550 nm, from that spectrum alone. The index leaves out the defects' absorption, below the Tauc gap or under 0.25 eV in r²SCAN. A nearly gapless cell's index can be a fifth from the others'.", "check_against_measurements": {"summary": "Against measurements on chalcogenide films and glasses, this method's mean error, and its root-mean-square error in a change, were: density 3% low and 4% (32 cases, and 1 with no value); Young's modulus 14% low and 20% (32 cases); index 7% high and 11% (18 cases); dielectric constant κ 4% high and 24% (8 cases, and 2 with no value); Tauc gap 22% low and 29% (27 cases). Over amorphous materials of all sorts, they were 1% high and 2% for 50 bond lengths, and 1% high and 13% for 53 coordination numbers. Between like materials the Tauc gap did no better than predicting no change. There were too few cases to judge dielectric constant κ. No formation energy or thermal conductivity was compared.", "properties": {"density": {"bar": "met", "least_change_taken_as_resolved": "10%"}, "Young's modulus": {"bar": "missed, with an error in a change of 20%, against a bar of 13% and 44% for predicting no change", "least_change_taken_as_resolved": "22%"}, "refractive index": {"bar": "missed, with an error in a change of 11%, against a bar of 3.5% and 22% for predicting no change", "least_change_taken_as_resolved": "13%"}, "mean bond length": {"bar": "missed, with an error in a change of 2.7% among films, against a bar of 2% and 22% for predicting no change", "least_change_taken_as_resolved": "4%"}, "mean coordination number": {"bar": "missed, with an error in a change of 13% (15% among films), against a bar of 10% and 69% for predicting no change", "least_change_taken_as_resolved": "17%"}}, "failed": {"Tauc gap, between like materials": "an error in a change of 29%, against a bar of 9% and 24% for predicting no change"}}, "atoms_in_the_cell": {"Ge": 17, "Sb": 28, "Se": 57}, "density_g_per_cm3": 4.911, "youngs_modulus_gpa": 18.561, "mean_coordination": 2.647, "mean_bond_length_angstrom": 2.562, "formation_energy_ev_per_atom": -0.156, "bulk_modulus_gpa": 14.579, "shear_modulus_gpa": 7.207, "failures": [], "structure_from_the_learned_potential": {"cubic_cell_side_angstrom": 14.489, "positions_angstrom": {"Ge": [[10.839, 11.186, 3.619], [11.276, 5.223, 5.481], [0.627, 7.544, 11.0], [6.491, 5.373, 2.056], [9.024, 8.199, 11.011], [10.092, 8.939, 8.919], [13.794, 12.693, 6.173], [10.677, 2.388, 14.215], [0.34, 10.691, 4.769], [1.022, 8.095, 2.313], [10.566, 11.267, 8.285], [3.684, 5.213, 9.401], [1.323, 1.104, 14.168], [3.143, 9.863, 6.925], [3.552, 11.944, 5.615], [8.851, 0.275, 2.058], [10.014, 13.36, 13.284]], "Sb": [[3.304, 7.6, 10.547], [5.584, 0.051, 12.352], [14.178, 2.291, 11.461], [12.075, 11.982, 14.402], [5.745, 1.627, 5.175], [3.361, 4.215, 3.837], [6.719, 5.543, 11.176], [8.746, 3.999, 2.572], [4.808, 13.757, 8.525], [7.244, 11.669, 3.186], [0.422, 6.596, 13.806], [5.885, 10.057, 13.941], [1.256, 8.366, 5.863], [6.603, 9.664, 8.495], [11.999, 7.097, 8.52], [0.291, 11.124, 9.498], [2.69, 12.031, 14.309], [12.175, 9.831, 12.356], [0.305, 4.132, 8.04], [8.863, 3.71, 7.467], [4.424, 7.675, 0.217], [0.794, 0.335, 3.532], [9.773, 0.255, 8.23], [12.206, 1.664, 5.381], [10.482, 6.048, 14.032], [8.731, 12.064, 11.315], [3.639, 2.589, 10.365], [8.097, 8.357, 1.865]], "Se": [[1.7, 8.803, 0.073], [6.97, 6.542, 14.447], [3.464, 14.111, 10.752], [3.667, 6.155, 12.724], [8.042, 13.646, 0.149], [5.833, 12.622, 5.193], [2.236, 11.778, 3.664], [0.342, 5.883, 1.91], [6.027, 5.26, 8.725], [5.65, 4.239, 5.138], [6.586, 8.405, 10.946], [0.302, 2.056, 5.429], [11.53, 3.841, 7.48], [2.856, 7.986, 3.797], [6.361, 7.282, 3.475], [3.531, 1.614, 3.771], [12.226, 10.843, 6.689], [4.509, 11.076, 1.459], [4.952, 8.331, 7.075], [2.843, 10.65, 9.158], [0.883, 1.795, 9.138], [8.402, 8.178, 7.457], [8.667, 3.644, 14.337], [10.667, 1.007, 12.304], [5.631, 2.704, 12.131], [9.535, 9.081, 13.109], [2.756, 13.796, 6.864], [13.781, 9.658, 2.854], [8.762, 12.487, 7.348], [0.463, 10.568, 11.963], [11.041, 1.116, 1.718], [11.142, 12.515, 10.256], [14.43, 5.183, 10.38], [0.043, 14.358, 12.614], [8.844, 5.336, 5.424], [4.303, 11.37, 12.343], [7.005, 1.702, 2.56], [9.165, 13.338, 3.968], [14.281, 8.528, 8.844], [10.283, 10.722, 1.274], [12.64, 7.922, 14.228], [2.6, 5.056, 7.285], [9.339, 5.801, 10.792], [12.284, 0.188, 7.692], [12.053, 7.417, 5.943], [0.147, 1.991, 1.556], [5.261, 1.818, 8.265], [4.423, 4.378, 1.465], [12.321, 4.105, 14.105], [1.747, 3.096, 12.87], [3.352, 0.051, 0.35], [8.743, 9.821, 4.303], [10.083, 6.579, 2.184], [12.831, 13.708, 4.014], [7.412, 14.174, 10.501], [12.136, 4.174, 3.664], [8.843, 1.536, 6.054]]}}, "structure_relaxed_by_dft": {"cubic_cell_side_angstrom": 14.569, "positions_angstrom": {"Ge": [[10.916, 11.564, 3.713], [11.292, 5.197, 6.0], [0.431, 7.478, 11.069], [6.716, 5.438, 2.145], [8.928, 8.535, 11.188], [10.019, 9.261, 9.075], [13.968, 12.647, 5.979], [10.804, 2.481, 14.16], [0.313, 10.53, 4.88], [1.01, 8.045, 2.409], [10.648, 11.513, 8.23], [3.583, 5.198, 9.528], [1.326, 1.148, 13.993], [2.964, 9.844, 7.107], [3.51, 11.878, 5.823], [9.061, 0.233, 2.018], [10.198, 13.488, 13.303]], "Sb": [[3.129, 7.636, 10.665], [5.743, 0.125, 12.366], [14.19, 2.281, 11.312], [12.219, 12.071, 14.5], [6.169, 1.273, 4.755], [3.625, 3.848, 3.902], [6.633, 5.787, 11.452], [9.041, 4.141, 2.616], [5.017, 13.96, 8.517], [6.994, 11.567, 3.162], [0.262, 6.626, 13.997], [5.832, 10.067, 14.221], [1.175, 8.23, 6.002], [6.455, 9.781, 8.57], [11.84, 7.226, 8.921], [0.136, 11.136, 9.714], [2.688, 12.134, 14.347], [12.14, 9.869, 12.521], [0.296, 4.104, 7.877], [8.389, 3.955, 7.277], [4.5, 7.544, 0.306], [0.937, 0.013, 3.023], [9.875, 0.539, 7.997], [12.391, 1.368, 4.803], [10.473, 6.057, 14.153], [8.936, 12.369, 11.221], [3.631, 2.542, 10.389], [7.863, 8.809, 2.327]], "Se": [[1.736, 8.716, 0.18], [7.075, 6.643, 0.085], [3.701, 14.072, 10.779], [3.807, 6.143, 12.754], [8.239, 13.694, 0.089], [5.872, 11.964, 5.533], [2.21, 11.741, 3.868], [0.225, 5.858, 1.944], [5.943, 5.537, 8.985], [5.971, 3.87, 5.115], [6.482, 8.624, 11.137], [0.43, 1.502, 5.079], [10.909, 4.242, 8.162], [2.804, 7.915, 3.948], [6.269, 7.248, 3.666], [3.748, 1.289, 3.686], [12.303, 10.893, 6.69], [4.348, 11.093, 1.561], [4.784, 8.316, 7.318], [2.676, 10.621, 9.349], [0.923, 1.815, 9.059], [8.353, 8.405, 7.588], [8.786, 3.732, 14.41], [10.753, 1.065, 12.286], [5.575, 2.737, 12.244], [9.481, 9.42, 13.277], [2.828, 13.789, 7.042], [13.85, 9.591, 2.923], [8.914, 12.786, 7.198], [0.386, 10.518, 12.158], [11.202, 1.198, 1.548], [11.298, 12.838, 10.132], [14.299, 5.209, 10.184], [0.092, 14.445, 12.422], [9.007, 5.56, 5.289], [4.32, 11.319, 12.511], [7.08, 1.55, 2.273], [9.49, 13.695, 4.024], [14.206, 8.595, 8.96], [10.461, 10.898, 1.371], [12.63, 8.053, 14.416], [2.637, 5.024, 7.296], [9.284, 6.175, 10.943], [12.374, 0.509, 7.29], [12.036, 7.416, 6.334], [0.128, 1.89, 1.318], [5.234, 1.955, 8.287], [4.716, 4.27, 1.556], [12.403, 4.204, 13.843], [1.616, 3.201, 12.782], [3.391, 0.117, 0.054], [8.81, 10.154, 4.454], [10.458, 6.321, 2.183], [13.216, 13.302, 3.575], [7.613, 14.515, 10.492], [12.791, 4.107, 4.647], [9.044, 1.856, 5.848]]}}, "run_times": ["melt and quench on a learned NEP in LAMMPS, and an anneal on PET-MAD-S 1.6, 6 runs (98 to 102 atoms): 915 to 1,157 s each on 4 vCPUs (AMD EPYC).", "r²SCAN+rVV10 relaxation in VASP, 6 runs (98 to 102 atoms): 484 to 2,407 s each on 16 vCPUs (AMD EPYC, Intel Xeon).", "r²SCAN response to a field in VASP, 4 runs (98 to 102 atoms): 2,229 to 3,463 s each on 16 vCPUs (AMD EPYC, Intel Xeon).", "r²SCAN+rVV10 force constants in VASP, 4 runs (98 to 102 atoms): 500 to 1,084 s each on 16 vCPUs (AMD EPYC, Intel Xeon).", "r²SCAN+rVV10 elastic constants in VASP, 6 runs (98 to 102 atoms): 654 to 1,270 s each on 16 vCPUs (AMD EPYC, Intel Xeon).", "HSE06 levels in VASP, 4 runs (98 to 102 atoms): 136 to 267 s each on 16 vCPUs (AMD EPYC, Intel Xeon).", "r²SCAN optical spectrum in VASP, 4 runs (98 to 102 atoms): 679 to 827 s each on 16 vCPUs (AMD EPYC, Intel Xeon)."]}